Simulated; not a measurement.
{"series": "Ti through openings in monolayer h-BN", "what_changes": "the opening", "about": "These values are gathered from the members' own records, and the series may have further members that aren't given here. A pair of members is compared in the methods that have both. The methods disagree on it if two put it in opposite orders, each by more than any stated margin, and it's otherwise too close to tell if one is within that margin. Signs are counted likewise. A percentage is null where the mean size is within the margin. Agreement between methods doesn't show that they're right.", "quantities": [{"quantity": "the barrier for one neutral atom to pass through, from where it lands on the upper face (0 where it falls into the opening; a low one can hide a deep trap, as it leaves out the energy to get away), in eV"}, {"quantity": "the atom's binding energy in the deepest minimum that was found at the opening with the sheet's atoms in their places, from the free atom (positive where it binds), in eV", "methods_and_checks": ["Plane-wave PAW DFT in our DFT code, on a neutral, free-standing sheet. r²SCAN+rVV10 (in TaS₂ and NbS₂, rev-vdW-DF2) relaxed the minima and paths, which the learned potential PET-MAD-S 1.6 proposed, and the other functionals are single points at its structures. The barriers are unchecked, as we found no measured one for a metal's passage through a known opening. Against related measurements, mostly on supported sheets or bulk crystals, r²SCAN+rVV10 missed two of our marks. Taking a top under the free atom's energy plus 0.3 eV as passable, it gave 4 of 5 reported outcomes (3 of them inferred with DFT's help), but not the only one that was blocked, Au at bilayer silica. For K on graphene it gave a binding 46% (0.46 eV) stronger, and a height just over 7% lower, than those on graphite, against marks of 25% and 7%. It met our marks on 6 bond lengths in graphene's holes (1.2% off on average; 4 are EXAFS fits of N-doped carbon powders) and on adatoms' sites and magnetism (5 of 6 right, but not Co's site). The search can miss a lower path or minimum. A second one, with other random starts and twice the effort, moved 5 of 58 random cases' barriers by over 0.1 eV: one down by 0.4 eV (53%), and four up by 8 to 14%. Another learned potential led DFT to a barrier over 0.1 eV lower in 2 of 27 (by 4 to 5%), and to such a deeper minimum in 1 of 28 (by 7% of its binding). Cells about twice as large moved 10 barriers by 0.05 eV on average (1.5% of their mean, but 45% of the smallest), and their binding energies by up to 7%, though the cases that depend most on the k-mesh weren't among them. In 4 cases VASP, on the same structures, differed by up to 0.02 eV in the barrier (at most 8%) and up to 0.13 eV in the binding energy (29% of that one)."], "members": [{"member": "a 21.8° tilt boundary of pentagons and heptagons, with B–B bonds", "r²SCAN+rVV10": 1.41, "HSE06+rVV10": 1.25, "rev-vdW-DF2": 1.51, "RPBE": 0.94}, {"member": "a 21.8° tilt boundary of pentagons and heptagons, with N–N bonds", "r²SCAN+rVV10": 3.42, "HSE06+rVV10": 2.96, "rev-vdW-DF2": 3.64, "RPBE": 3.35}, {"member": "no defect", "r²SCAN+rVV10": 0.84, "HSE06+rVV10": 0.7, "rev-vdW-DF2": 0.91, "RPBE": 0.37}, {"member": "a single B vacancy", "r²SCAN+rVV10": 11.43, "HSE06+rVV10": 11.55, "rev-vdW-DF2": 11.81, "RPBE": 11.07}, {"member": "a single B vacancy whose 3 rim atoms are replaced by O", "note": "In its deepest minimum the guest has opened a bond of the sheet, and pushed one O 2.3 Å from its site. That minimum still counts, as each atom keeps at least half of its bonds.", "r²SCAN+rVV10": 1.24, "HSE06+rVV10": 0.98, "rev-vdW-DF2": 1.68, "RPBE": 1.19}, {"member": "a single N vacancy", "note": "In r²SCAN+rVV10 a minimum with an atom of the sheet out of its place lies 1.17 eV deeper.", "r²SCAN+rVV10": 2.79, "HSE06+rVV10": 2.8, "rev-vdW-DF2": 3.31, "RPBE": 2.67}, {"member": "a divacancy", "r²SCAN+rVV10": 8.67, "HSE06+rVV10": 8.71, "rev-vdW-DF2": 8.79, "RPBE": 8.05}, {"member": "a four-atom hole (one B and its three neighbours)", "note": "The top is a crossing of two electronic states, and not a smooth saddle. Other functionals would put that crossing elsewhere, so their single points there are probably too low.", "r²SCAN+rVV10": 2.74, "HSE06+rVV10": 2.44, "rev-vdW-DF2": 3.06, "RPBE": 2.46}, {"member": "a four-atom hole (one N and its three neighbours)", "r²SCAN+rVV10": 11.71, "HSE06+rVV10": 11.31, "rev-vdW-DF2": 10.93, "RPBE": 10.05}, {"member": "a four-atom hole (one N and its three neighbours) whose 6 rim atoms are replaced by O", "r²SCAN+rVV10": 0.99, "HSE06+rVV10": 0.81, "rev-vdW-DF2": 1.29, "RPBE": 0.63}, {"member": "a four-atom hole (one N and its three neighbours) whose 6 rim atoms each carry one H", "r²SCAN+rVV10": 0.91, "HSE06+rVV10": 0.77, "rev-vdW-DF2": 1.0, "RPBE": 0.46}, {"member": "a six-atom hole (one ring)", "r²SCAN+rVV10": 6.62, "HSE06+rVV10": 6.48, "rev-vdW-DF2": 6.86, "RPBE": 6.42}, {"member": "a six-atom hole (one ring) whose 6 rim atoms each carry one H", "note": "One end of the highest band was in another electronic state than its minimum, and 0.19 eV from it.", "r²SCAN+rVV10": 0.9, "HSE06+rVV10": 0.73, "rev-vdW-DF2": 0.94, "RPBE": 0.48}], "agreement": {"margin": 0.1, "all methods": {"on_each_member's_sign": {"agree": 13, "disagree": 0}, "on_each_pair's_order": {"agree": 70, "disagree": 2, "too_close_to_tell": 6}}, "HSE06+rVV10 against r²SCAN+rVV10": {"on_each_member's_sign": {"agree": 13, "disagree": 0}, "on_each_pair's_order": {"agree": 71, "disagree": 1, "too_close_to_tell": 6}, "mean_difference": -0.168, "mean_absolute_difference_as_percent_of_the_mean_size": 4.7, "mean_absolute_difference_in_changes_between_members_as_percent_of_their_mean_size": 4.3}, "rev-vdW-DF2 against r²SCAN+rVV10": {"on_each_member's_sign": {"agree": 13, "disagree": 0}, "on_each_pair's_order": {"agree": 70, "disagree": 2, "too_close_to_tell": 6}, "mean_difference": 0.158, "mean_absolute_difference_as_percent_of_the_mean_size": 6.7, "mean_absolute_difference_in_changes_between_members_as_percent_of_their_mean_size": 7.1}, "RPBE against r²SCAN+rVV10": {"on_each_member's_sign": {"agree": 13, "disagree": 0}, "on_each_pair's_order": {"agree": 70, "disagree": 2, "too_close_to_tell": 6}, "mean_difference": -0.425, "mean_absolute_difference_as_percent_of_the_mean_size": 10.3, "mean_absolute_difference_in_changes_between_members_as_percent_of_their_mean_size": 8.8}}}]}